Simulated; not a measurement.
{"formula": "AgZn3InS5", "space_group": "P1", "property": "Seebeck coefficient against doping and temperature", "of": {"carriers": "holes"}, "method": {"name": "Boltzmann equation at a constant relaxation time, on HSE06's bands with spin–orbit coupling, as our own script fitted them to its levels and r²SCAN's", "program": "The DFT code and BoltzTraP2 26.3.1", "known_error": "In our only tests with gaps over 1 eV in r²SCAN, on three oxides and TiCoSb, whose gaps reach 2.2 eV, it fell short of all 14 measured coefficients, typically by a third. Our checks add no k-points between the lines that a note describes, so a value can occasionally be off by several times what they show, above all where many bands cross near an edge, as in a supercell."}, "notes": ["Each mass is that of one parabolic band with as many holes and the same conductivity or Seebeck coefficient.", "The values without an axis are for grains of all orientations side by side. In so low a symmetry the axes are the conductivity's principal ones, which are found anew at each doping and temperature.", "While one sign of carrier conducts, the coefficient depends on how the relaxation time changes with energy, and not on its length. The second set of values has scattering in proportion to the density of states, which in doped crystals missed measurements by more, nearly always falling short, and sometimes had the wrong sign.", "Doping only moves the Fermi level in the static crystal's bands, which is crude at 10²¹ per cm³. Phonon drag and polarons are left out, and whether the crystal can be so doped or so heated isn't calculated.", "The remaining notes are on the crystal's structure and ground state.", "r²SCAN puts Cu's and Ag's filled d levels too high, so such a compound's gap is typically 0.6 to 1.1 eV too narrow, and can close."], "values": {"net_doping_per_cm3": [1e+18, 1e+19, 1e+20, 1e+21], "seebeck_coefficient_microvolt_per_K": {"300 K": [532, 337, 168, 66], "600 K": [657, 460, 270, 113], "900 K": [718, 520, 324, 144]}, "seebeck_coefficient_with_scattering_by_density_of_states_microvolt_per_K": {"300 K": [452, 258, 91, 34], "600 K": [568, 371, 186, 59], "900 K": [637, 439, 247, 84]}, "seebeck_coefficient_by_axis_microvolt_per_K": {"best conducting": {"300 K": [512, 317, 150, 60], "600 K": [638, 441, 253, 104], "900 K": [702, 504, 310, 134]}, "second": {"300 K": [568, 373, 199, 74], "600 K": [688, 490, 297, 124], "900 K": [740, 542, 345, 157]}, "third": {"300 K": [561, 365, 183, 66], "600 K": [664, 466, 273, 110], "900 K": [718, 520, 324, 142]}}, "conductivity_over_relaxation_time_1e18_per_ohm_m_s": {"300 K": [0.025, 0.24, 2.1, 16], "600 K": [0.019, 0.19, 1.8, 15], "900 K": [0.015, 0.15, 1.5, 13]}, "conductivity_over_relaxation_time_by_axis_1e18_per_ohm_m_s": {"best conducting": {"300 K": [0.046, 0.45, 3.6, 22], "600 K": [0.03, 0.29, 2.7, 20], "900 K": [0.023, 0.23, 2.2, 18]}, "second": {"300 K": [0.016, 0.16, 1.6, 17], "600 K": [0.016, 0.16, 1.6, 16], "900 K": [0.015, 0.15, 1.5, 14]}, "third": {"300 K": [0.012, 0.12, 1.2, 8.7], "600 K": [0.01, 0.1, 0.99, 8.2], "900 K": [0.0086, 0.085, 0.84, 7.2]}}, "fermi_level_below_the_valence_band_top_eV": {"300 K": [-0.1, -0.03, 0.04, 0.18], "600 K": [-0.26, -0.14, -0.01, 0.16], "900 K": [-0.45, -0.28, -0.09, 0.13]}, "conductivity_mass_in_electron_masses": {"300 K": [1.1, 1.2, 1.3, 1.8], "600 K": [1.5, 1.5, 1.6, 1.9], "900 K": [1.8, 1.8, 1.9, 2.2]}, "seebeck_mass_in_electron_masses": {"300 K": [1.3, 1.4, 1.6, 2.3], "600 K": [1.8, 1.8, 1.9, 2.1], "900 K": [1.9, 1.9, 1.9, 1.9]}, "highest_power_factor_over_relaxation_time_1e10_W_per_m_K2_s": {"300 K": 7.3, "600 K": 20, "900 K": 28}, "doping_at_that_power_factor_per_cm3": {"300 K": 6e+20, "600 K": 6e+20, "900 K": 7e+20}, "seebeck_coefficient_at_that_power_factor_microvolt_per_K": {"300 K": 84, "600 K": 141, "900 K": 170}, "with_a_coefficient_of_at_least_100_microvolt_per_K": {"highest_power_factor_over_relaxation_time_1e10_W_per_m_K2_s": {"300 K": 7.2}, "doping_at_that_power_factor_per_cm3": {"300 K": 4e+20}, "seebeck_coefficient_at_that_power_factor_microvolt_per_K": {"300 K": 101}}, "gap_of_these_bands_eV": 2.41}, "structure": {"cell": {"a": 6.433, "b": 6.788, "c": 10.397, "alpha": 70.84, "beta": 89.95, "gamma": 89.91}, "sites": [["Ag", "1a", 0, 0, 0], ["Ag", "1a", 0.498, 0.5224, 0.6046], ["Zn", "1a", 0.0013, 0.1942, 0.5921], ["Zn", "1a", 0.4951, 0.9396, 0.7926], ["Zn", "1a", 0.4966, 0.3366, 0.0077], ["Zn", "1a", 0.496, 0.1272, 0.4069], ["Zn", "1a", 0.9893, 0.3921, 0.2111], ["Zn", "1a", 0.9945, 0.8012, 0.4052], ["In", "1a", 0.4966, 0.7371, 0.1987], ["In", "1a", 0.9962, 0.603, 0.803], ["S", "1a", 0.3585, 0.8151, 0.3969], ["S", "1a", 0.3602, 0.1768, 0.5982], ["S", "1a", 0.3605, 0.3867, 0.2072], ["S", "1a", 0.3802, 0.6019, 0.8181], ["S", "1a", 0.3932, 0.0177, 0.9891], ["S", "1a", 0.8579, 0.9498, 0.785], ["S", "1a", 0.8591, 0.3456, 0.0143], ["S", "1a", 0.8622, 0.1266, 0.4004], ["S", "1a", 0.8807, 0.7168, 0.2165], ["S", "1a", 0.8926, 0.5239, 0.596]], "relaxed_in": "r²SCAN", "starting_structure": "a calculated one from the Materials Project"}, "ground_state": {"method": "r²SCAN", "program": "dft", "energy_above_hull_meV_per_atom": 15, "magnetic_order": "none"}, "notes_on_the_results": {"notes": ["The bands are r²SCAN's, corrected by a fit to HSE06's own levels at 37 k-points. Near the edges the fit misses a point that is left out of it by about 1 meV, on average.", "The bands have a gap of 2.41 eV, against a gap of 1.74 eV in r²SCAN with spin–orbit coupling.", "Within 0.3 eV of their top, the valence bands have maxima at Γ (one valley) and at Γ (one valley, 0.07 eV lower).", "The sums count the calculated bands' states within 1.2 eV of the band edges, with BoltzTraP2's limit on the Fermi function's argument (fd._FD_XMAX) set to 60. For the second set, our script finds the mean squared velocity at each energy in bins of 0.005 meV, on up to eight randomly shifted k-meshes.", "BoltzTraP2 interpolated the bands from 590 k-points that symmetry leaves distinct, and misses further points near the edges by about 1 meV. The crystal's lattice planes lie up to 9.8 Å apart, so each k-point near a band edge was put on a line of 12 across the zone, at right angles to those planes. As a check, the sums were repeated with lines of half as many, and with a Fourier series that is smoother from one line to the next, each time with other random shifts. That changes the given tables of Seebeck coefficients and conductivities by 1% or less, with a coefficient's size taken as at least 86 μV/K and at most 500.", "The highest power factor is sought among the dopings of 10¹⁷ to 10²¹ per cm³ that give the coefficient the carriers' own sign, and leave the Fermi level within 0.5 eV of the gap. At 300 K its coefficient is under 100 μV/K in size, so the carriers' own conduction of heat would leave a poor thermoelectric."]}, "run_times": {"this_property": ["r²SCAN+SOC single point with band energies, 13 runs (20 atoms, 24 k-points): from 22 s (bands at 7 k-points) to 4.5 min (bands at 78 k-points) on 16 vCPUs, summing to 26 min.", "Gaussian-process model of a hybrid's correction to the bands, 3 runs: 2 s each on 4 vCPUs (Intel Xeon), summing to 6 s.", "HSE06+SOC single point with band energies, 4 runs (20 atoms, 12 k-points, light settings): from 2.8 min (bands at 6 k-points) to 4.3 min (bands at 9 k-points) on 32 vCPUs (AMD EPYC), summing to 14 min.", "BoltzTraP2, band interpolation and Boltzmann transport, 3 runs (20 atoms, 18 bands): from 18 s to 23 s (both of those: 590 irreducible k-points) on 4 vCPUs (AMD EPYC), summing to 62 s.", "BoltzTraP2, band interpolation and search for valleys (20 atoms, 18 bands, 207 irreducible k-points): 4 s on 4 vCPUs (AMD EPYC).", "Together these used 14 vCPU-hours."]}}